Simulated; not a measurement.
{"formula": "Nd2CuO4", "space_group": "I4/mmm", "property": "effective masses", "method": {"name": "r²SCAN without spin–orbit coupling or phonons, as the bare bands' conductivity masses, averaged over each edge's carriers at 300 K", "program": "Our DFT code and BoltzTraP2 26.3.1", "known_error": "We have no test on magnets, whose masses depend strongly on the functional."}, "notes": ["A carrier's mass is the harmonic mean over directions.", "The distance to the next band is the least at one k-point, among the states within 0.1 eV of the edge.", "Real 4f levels, which are left out, can lie within the gap, and then take the place of a band edge.", "The moments are held in their order, which a real crystal may have lost at 300 K. Another order, even of nearly the same energy, can halve or double a heavy mass.", "Values are capped at 50 mₑ. A heavier mass is only rough, and the interpolation's noise can make it far too light.", "The remaining notes are on the crystal's structure and ground state.", "Nd is calculated as trivalent, with its 4f electrons held in the core, so their moment and levels are left out. Its PAW file is pslibrary's, regenerated with an added f projector that was set by agreement with VASP.", "r²SCAN can choose the wrong magnetic order, or give one to a crystal that really has none."], "caution": "Some of these results are doubtful; see the notes after them.", "values": {"electron_mass_mₑ": 0.81, "electron_masses_by_direction_mₑ": {"in the ab plane": 0.54, "along c": "over 50"}, "electron_density_of_states_mass_mₑ": 2.4, "effective_density_of_conduction_states_at_300_K_per_cm3": 9.4e+19, "distance_to_the_next_conduction_band_of_its_spin_eV": 4.52, "hole_mass_mₑ": 0.52, "hole_masses_by_direction_mₑ": {"in the ab plane": 0.34, "along c": "over 50"}, "hole_density_of_states_mass_mₑ": 2.6, "effective_density_of_valence_states_at_300_K_per_cm3": 1.1e+20, "distance_to_the_next_valence_band_of_its_spin_eV": 0.34}, "structure": {"cell": {"a": 3.949, "c": 12.267}, "sites": [["Nd", "4e", 0, 0, 0.351], ["Cu", "2a", 0, 0, 0], ["O", "4c", 0, 0.5, 0], ["O", "4d", 0, 0.5, 0.25]], "relaxed_in": "r²SCAN", "starting_structure": "a measured one from the Crystallography Open Database"}, "ground_state": {"method": "r²SCAN", "program": "our DFT code", "energy_above_hull_meV_per_atom": 0, "magnetic_order_without_4f_moments": "antiferromagnetic"}, "notes_on_the_results": {"notes": ["Electrons: 0.54 mₑ in the ab plane and 1400 along c, with a harmonic mean of 0.81. Their density-of-states mass, with all bands and valleys, is 2.40 mₑ. At the edge's own wavevector, the next band of its spin lies 4.77 eV higher. Among the states within 0.1 eV of the edge, that vertical distance falls to about 4.52 eV.", "Holes: 0.34 mₑ in the ab plane and 550 along c, with a harmonic mean of 0.52. Their density-of-states mass, with all bands and valleys, is 2.63 mₑ. At the edge's own wavevector, the next band of its spin lies 0.42 eV lower. Among the states within 0.1 eV of the edge, that vertical distance falls to about 0.34 eV.", "The gap of these bands, 0.26 eV, is well under HSE06's, 2.34, but HSE06 can overstate the gaps of such compounds, so either may be the nearer.", "The magnetic cell is twice as large as the crystal's primitive cell. That folds the bands, so the next band can be the same one, brought from another wavevector.", "The remaining notes are on the crystal's structure and ground state.", "Learned potentials relaxed some other structures of this formula and put them higher, and DFT didn't calculate them, so one may still be lower.", "Without a U, the gap in r²SCAN of a compound with moments on an open d shell can be several times too narrow."]}, "run_times": {"this_property": ["Our DFT code, r²SCAN single point with band energies, 7 runs (14 atoms, 200 k-points, spin-polarised): from 9 s (bands at 2 k-points) to 26 s (bands at 320 k-points) on 16 vCPUs (AMD EPYC), summing to 1.9 min.", "BoltzTraP2, band interpolation and Boltzmann transport (14 atoms, 8 bands, 772 irreducible k-points): 47 s on 4 vCPUs (AMD EPYC).", "Together these used 34 vCPU-minutes."]}}